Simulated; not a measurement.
{"formula": "YSF", "space_group": "Pnma", "property": "lattice thermal conductivity", "of": {"temperature_K": 300}, "method": {"name": "the phonons' Boltzmann equation with three-phonon, four-phonon and isotope scattering, and wave-like tunnelling between branches, on forces from r²SCAN", "program": "The DFT code, phono3py 4.13 and FourPhonon 1.3, with our own scripts for the force constants", "known_error": "In our test of r²SCAN near 300 K on 44 crystals that are bonded in three dimensions, it lay typically 13% above single crystals' measured values and 50% above polycrystals', and one in ten was off by a factor of 2."}, "notes": ["The crystal is taken as perfectly ordered, and any mixing of its elements on one kind of site, as in a solid solution, would usually lower the conductivity, and greatly if their masses differ widely.", "The conductivity is a mean over directions, for the perfect lattice as it is at 0 K, whether or not that survives to this temperature.", "The force constants were fitted to the forces in 118 randomly displaced supercells, with Born charges found by perturbation theory with r²SCAN.", "The strongest bonds set the cubic forces' share, which says little of a loosely held atom.", "The carriers' medians are weighted by the heat that each mode carries, and that of the free path needn't be the product of the other two. These medians follow whichever modes still carry the heat, so more scattering can raise them.", "The carriers' speed along a direction is only its part that way, and the figures that name no direction are of the mean.", "Branches are counted from the lowest at each wavevector.", "The phonons' mesh has 715 wavevectors, and a listed mode's share of the heat is that of all its equivalent wavevectors together. The modes nearest Γ also stand for the longer waves that the mesh misses, so their shares, and those of the lowest frequencies, depend on the mesh. The four-phonon rates are sampled at random, so the lifetime and share of a mode that is scattered mostly that way can be far off.", "Tunnelling between branches is in the conductivity, and is left out of the shares of the heat and of the medians.", "Wavevectors q are in the reciprocal axes of the conventional cell.", "The remaining notes are on the crystal's structure and ground state.", "The gap in r²SCAN is typically 20 to 30% too narrow, by our tests."], "caution": "The crystal's structure or ground state is in some doubt; see the notes after the results.", "structure": {"cell": {"a": 11.446, "b": 4.02, "c": 5.347}, "sites": [["Y", "4c", 0.1467, 0.25, 0.0271], ["S", "4c", 0.1803, 0.25, 0.5269], ["F", "4c", 0.446, 0.25, 0.5546]], "relaxed_in": "r²SCAN", "starting_structure": "a calculated one from the Open Quantum Materials Database"}, "values": {"conductivity_W_per_m_K": 4.4, "conductivity_by_axis_W_per_m_K": {"a": 2.6, "b": 5.8, "c": 4.6}, "isotopically_pure_conductivity_W_per_m_K": 4.4, "conductivity_in_100_nm_grains_W_per_m_K": 3.2, "conductivity_by_axis_within_one_100_nm_grain_W_per_m_K": {"a": 1.9, "b": 4.5, "c": 3.3}, "frequency_below_which_heat_is_carried_in_100_nm_grains_cm-1": {"50%": 79, "90%": 232}, "percent_of_heat_by_the_lowest_three_branches_in_100_nm_grains": 49, "lattice_thermal_diffusivity_mm2_per_s": 2.4, "isochoric_heat_capacity_MJ_per_m3_K": 1.81, "heat_carriers": {"median_free_path_nm": 20, "median_speed_km_per_s": 2.6, "median_lifetime_ps": 6.8, "percent_of_heat_capacity_that_carries_half_the_heat": 1.8}, "heat_carriers_along_the_best_direction": {"median_speed_km_per_s": 2.2, "median_lifetime_ps": 5.3, "percent_of_heat_capacity_that_carries_half_the_heat": 1.8}, "heat_carriers_along_the_worst_direction": {"median_speed_km_per_s": 2.0, "median_lifetime_ps": 12, "percent_of_heat_capacity_that_carries_half_the_heat": 0.44}, "frequency_below_which_heat_is_carried_cm-1": {"50%": 59, "90%": 192}, "percent_of_heat_by_frequency_cm-1": {"0 to 50": 42, "50 to 100": 26, "100 to 150": 15, "150 to 200": 8, "200 to 250": 3, "250 to 300": 2, "over 300": 4}, "percent_of_heat_by_branch": {"1": 26, "2": 22, "3": 13, "4": 6, "5": 4, "6": 1, "7 to 36": 29}, "modes_that_carry_the_most_heat": [{"branch": 2, "at": "q = (0, 0, 1/11)", "equivalent_wavevectors": 2, "frequency_cm-1": 15, "speed_km_per_s": 2.6, "lifetime_ps": 340, "percent_of_heat": 4.6}, {"branch": 1, "at": "q = (0, 1/13, 0)", "equivalent_wavevectors": 2, "frequency_cm-1": 17, "speed_km_per_s": 2.7, "lifetime_ps": 220, "percent_of_heat": 3.8}, {"branch": 3, "at": "q = (1/5, 0, 0)", "equivalent_wavevectors": 2, "frequency_cm-1": 26, "speed_km_per_s": 4.2, "lifetime_ps": 46, "percent_of_heat": 1.7}, {"branch": 2, "at": "q = (1/5, 0, 1/11)", "equivalent_wavevectors": 4, "frequency_cm-1": 24, "speed_km_per_s": 3.1, "lifetime_ps": 43, "percent_of_heat": 1.5}, {"branch": 3, "at": "q = (0, 0, 1/11)", "equivalent_wavevectors": 2, "frequency_cm-1": 39, "speed_km_per_s": 6.7, "lifetime_ps": 17, "percent_of_heat": 1.5}, {"branch": 1, "at": "q = (1/5, 0, 1/11)", "equivalent_wavevectors": 4, "frequency_cm-1": 24, "speed_km_per_s": 2.9, "lifetime_ps": 48, "percent_of_heat": 1.4}, {"branch": 1, "at": "q = (1/5, 1/13, 0)", "equivalent_wavevectors": 4, "frequency_cm-1": 20, "speed_km_per_s": 2.5, "lifetime_ps": 59, "percent_of_heat": 1.4}, {"branch": 2, "at": "q = (0, 1/13, 0)", "equivalent_wavevectors": 2, "frequency_cm-1": 21, "speed_km_per_s": 3.2, "lifetime_ps": 46, "percent_of_heat": 1.1}], "heat_capacity_weighted_anharmonic_linewidth_percent_of_frequency": 3.2, "cubic_forces_at_classical_thermal_displacements_percent_of_harmonic": 17, "four_phonon_percent_of_heat_carrying_phonons_scattering": 15, "tunnelling_percent_of_conductivity": 6}, "ground_state": {"method": "r²SCAN", "program": "dft", "energy_above_hull_meV_per_atom": 30, "magnetic_order": "none"}, "notes_on_the_results": {"notes": ["The conductivity would be 21% higher without four-phonon scattering, and 2% lower in the relaxation-time approximation.", "Our own correction for the longest sound waves, which phono3py's mesh samples poorly, gives 10% of the conductivity.", "The grains' walls are taken to scatter every phonon. The conductivity in grains includes 0.26 W/(m K) of tunnelling, which was calculated again with the walls' scattering added to the modes' widths. The values by axis within one grain include tunnelling.", "Tunnelling isn't calculated again for the mean values without four-phonon scattering and with one isotope of each element, but is held at 0.26 W/(m K).", "By the fitted force constants, the lowest optical mode at Γ is 34 cm⁻¹, moving the atoms mostly along c, with 65% of its kinetic energy on Y, 22% on S and 12% on F; and the lowest mode of the waves that double the cell, at q = (1/2, 0, 0), is 24 cm⁻¹, moving the atoms mostly along c, with 66% of its kinetic energy on Y, 23% on S and 11% on F. Under 40 cm⁻¹ the fit can be off by tens of cm⁻¹, and can hide a weak instability. A mode can be low because its atoms are heavy, so these shares needn't show which atom is held most loosely.", "A separate calculation of its harmonic spectrum, by frozen waves, found no imaginary mode at its own wavevectors.", "The remaining notes are on the crystal's structure and ground state.", "The crystal lies 30 meV per atom above another structure of this formula, one from the Materials Project in space group P4/nmm."]}, "run_times": {"this_property": ["Drawing of randomly displaced supercells: 1 s on 4 vCPUs (AMD EPYC).", "r²SCAN single point, 50 runs: from 5 s (60 atoms, 4 k-points) to 28 s (60 atoms, 2×2×2 k-mesh) on 16 vCPUs, summing to 11 min.", "r²SCAN single point, 72 runs: from 13 s (36 atoms, 3 k-points) to 32 s (60 atoms, 3 k-points) on 4 vCPUs (Intel Xeon), summing to 25 min.", "r²SCAN DFPT permittivity and Born charges with their ground state (12 atoms, 40 k-points, further k-points of its own for the field's response): 29 s on 16 vCPUs (Intel Xeon).", "phono3py and FourPhonon, phonon Boltzmann transport with three-phonon scattering and randomly sampled four-phonon processes, after a fit of force constants to given forces (12 atoms, 715 three-phonon q-points): 3.2 min on 16 vCPUs (Intel Xeon).", "Together these used 5.5 vCPU-hours."]}}